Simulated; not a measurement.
{"formula": "Y6NiIn2", "space_group": "P-62m", "property": "surface energy and work function", "of": {"face": "(0 0 0 1)", "terminations": ["Y3Ni, with Y3In2 at 1.90 Å beneath it as cut", "Y3In2, with Y3Ni at 1.90 Å beneath it as cut"]}, "method": {"name": "r²SCAN on a slab", "program": "dft", "known_error": "In our r²SCAN tests on four faces of Fe and Ni, work functions were 0.25 to 1.0 eV too low, and Fe's mean surface energy matched measurement; other magnets' are untested."}, "notes": ["The slab was started in the crystal's magnetic order, and no other was tried at the face.", "The surface stress is rough: in our test on one face of a metal, it went from 0.8 to 1.9 N/m with the mesh and the thickness.", "The cut breaks 18.2 Y–Y (3.60 to 3.79 Å), 9.1 Y–In (3.26 Å) and 4.6 Y–Ni (2.80 Å) bonds per nm², for the two new faces together.", "The slab's two sides differ, so its energy and stress are their means, and any pair of numbers is in the order of the terminations.", "The slab is bare and stoichiometric. A learned potential (PET-OMat) chose its cut and starting positions, from which r²SCAN relaxed it, with its middle held. A reconstruction may have been missed, and no other thickness was tried.", "The remaining notes are on the crystal's structure and ground state.", "r²SCAN can give a metal moments that are too large, or that the real one lacks, and can choose the wrong order."], "values": {"mean_surface_energy_J_per_m2": 1.09, "work_function_eV": [2.84, 3.12], "mean_tensile_surface_stress_averaged_over_directions_N_per_m": 1.3, "outer_atoms_move_out_from_slab_middle_A": [{"Y": -0.05, "Ni": -0.32}, {"Y": -0.09, "In": -0.32}]}, "structure": {"cell": {"a": 8.721, "c": 3.792}, "sites": [["Y", "3f", 0.4032, 0, 0], ["Y", "3g", 0.7629, 0, 0.5], ["Ni", "1a", 0, 0, 0], ["In", "2d", "1/3", "2/3", 0.5]], "relaxed_in": "r²SCAN", "starting_structure": "a calculated one from the Alexandria database", "slab": {"atoms": 27, "thickness_A": 11.4, "surface_cell": {"a": 8.72, "b": 8.72, "gamma": 120.0}}}, "ground_state": {"method": "r²SCAN", "program": "dft", "energy_above_hull_meV_per_atom": 16, "magnetic_order": "ferromagnetic"}, "run_times": {"this_property": ["The learned potential PET-OMat, first guess at the structure, which DFT may not use (9 atoms): 13 s on 4 vCPUs (AMD EPYC).", "The learned potential PET-OMat, screening and relaxations of candidate slabs, 3 runs (at most 96 atoms): from 35 s (1 face) to 2.5 min (8 faces) on 16 vCPUs (AMD EPYC), summing to 3.8 min.", "r²SCAN relaxation in a fixed cell, 3 runs (spin-polarised, cell with vacuum): from 2.5 min (27 atoms, 25 k-points, 4 steps) to 5.1 min (27 atoms, 30 k-points, 5 steps) on 16 vCPUs (Intel Xeon), summing to 11 min.", "r²SCAN single point, 6 runs (spin-polarised): from 49 s (9 atoms, 882 k-points) to 7.0 min (27 atoms, 60 k-points, cell with vacuum) on 16 vCPUs (Intel Xeon), summing to 19 min.", "Together these used 8.9 vCPU-hours.", "These runs were for 3 cuts of its faces together."]}}